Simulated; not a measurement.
{"series": "Y on Zn's site in different crystals", "what_changes": "the host, in order of its band gap", "about": "These values are gathered from the members' own records, and the series may have further members that aren't given here. A pair of members is compared in the methods that have both. The methods disagree on it if two put it in opposite orders, each by more than any stated margin, and it's otherwise too close to tell if one is within that margin. Signs are counted likewise. A percentage is null where the mean size is within the margin. Agreement between methods doesn't show that they're right.", "quantities": [{"quantity": "the donor level, at which it stops being positive, in eV below the conduction-band bottom", "methods_and_checks": ["Each member is one guest atom in a supercell at one k-point, corrected for the cell's size, and usually by a larger cell in r²SCAN, which in narrow gaps has four. With VASP its structures were searched for in PBEsol and relaxed in r²SCAN, with rVV10 where that is named. The hybrids HSE06 and DD-RSH-CAM, in our DFT code, start mainly from those and from each other's, and r²SCAN's levels are set against HSE06's band edges, so the three aren't independent. Spin–orbit coupling is left out. Where an element has several sites, members may be on different ones. A value that isn't settled is left out, and the members' own records have further doubts. On 104 measured levels r²SCAN was 14% of the gap off on average, which passed our mark. It missed on 3d metals on a site and in Ge. On 105 measured levels HSE06 was 13% of the gap off on average, which passed our mark. It missed on 3d metals on a site, on interstitials and in Ge. On 98 measured levels DD-RSH-CAM was 16% of the gap off on average, which passed our mark. It missed on 3d metals on a site, on interstitials, in Ge, on single acceptors, on interstitial hydrogen and on 3d metals. The tests of the method as it's run here weren't blind: the calculation, and our rules for which values count, were refined after results on those cases had been seen, though nothing was fitted to them. In earlier blind tests against measurement, all three passed our mark on hydrogen and missed it on single donors, and r²SCAN passed it on 3d metals and missed it on single acceptors. A level in the gap is never negative, so the tally of signs says nothing here."], "members": [{"member": "ZnO (P6_3mc)", "note": "A hydrogen-like model gives it in each method.", "r²SCAN": 0.03, "HSE06": 0.03, "DD-RSH-CAM": 0.03}, {"member": "ZnInGaO4 (R3m)", "note": "A hydrogen-like model gives it in each method.", "r²SCAN": 0.03, "HSE06": 0.03, "DD-RSH-CAM": 0.03}, {"member": "ZnTe (F-43m)", "note": "It is (+1/−1) in each method.", "r²SCAN+rVV10": 0.28, "HSE06": 0.2, "DD-RSH-CAM": 0.46}, {"member": "ZnSe (F-43m)", "note": "A hydrogen-like model gives it in each method.", "r²SCAN": 0.02, "HSE06": 0.02, "DD-RSH-CAM": 0.02}, {"member": "MgZn7Se8 (F-43m)", "note": "A hydrogen-like model gives it in each method.", "r²SCAN": 0.02, "HSE06": 0.02, "DD-RSH-CAM": 0.02}, {"member": "Zn2SnO4 (P4_122)", "note": "A hydrogen-like model gives it in each method.", "r²SCAN": 0.03, "HSE06": 0.03, "DD-RSH-CAM": 0.03}, {"member": "MgZn3Se4 (P-43m)", "note": "A hydrogen-like model gives it in each method.", "r²SCAN": 0.03, "HSE06": 0.03, "DD-RSH-CAM": 0.03}, {"member": "Zn4SeS3 (P-43m)", "note": "It is (+1/−1) in r²SCAN. A hydrogen-like model gives it in HSE06.", "r²SCAN": 0.07, "HSE06": 0.03, "DD-RSH-CAM": 0.24}, {"member": "MgZnSe2 (P-4m2)", "note": "It is (+1/−1) in DD-RSH-CAM. A hydrogen-like model gives it in r²SCAN+rVV10 and HSE06.", "r²SCAN+rVV10": 0.04, "HSE06": 0.04, "DD-RSH-CAM": 0.17}, {"member": "MgZnO2 (Pmc2_1)", "note": "A hydrogen-like model gives it in each method.", "r²SCAN": 0.08, "HSE06": 0.08, "DD-RSH-CAM": 0.08}, {"member": "ZnS (F-43m)", "note": "A hydrogen-like model gives it in r²SCAN and HSE06. A spread carrier makes it less sure in DD-RSH-CAM.", "r²SCAN": 0.04, "HSE06": 0.04, "DD-RSH-CAM": 0.08}], "agreement": {"margin": 0.05, "all methods": {"on_each_member's_sign": {"agree": 2, "disagree": 0, "too_close_to_tell": 9}, "on_each_pair's_order": {"agree": 12, "disagree": 0, "too_close_to_tell": 43}}, "DD-RSH-CAM against HSE06": {"on_each_member's_sign": {"agree": 2, "disagree": 0, "too_close_to_tell": 9}, "on_each_pair's_order": {"agree": 12, "disagree": 0, "too_close_to_tell": 43}, "mean_difference": 0.0582, "mean_absolute_difference_as_percent_of_the_mean_size": null, "mean_absolute_difference_in_changes_between_members_as_percent_of_their_mean_size": null}, "r²SCAN against HSE06": {"on_each_member's_sign": {"agree": 1, "disagree": 0, "too_close_to_tell": 8}, "on_each_pair's_order": {"agree": 2, "disagree": 0, "too_close_to_tell": 34}, "mean_difference": 0.00444, "mean_absolute_difference_as_percent_of_the_mean_size": null, "mean_absolute_difference_in_changes_between_members_as_percent_of_their_mean_size": null}, "r²SCAN+rVV10 against HSE06": {"on_each_member's_sign": {"agree": 1, "disagree": 0, "too_close_to_tell": 1}, "on_each_pair's_order": {"agree": 1, "disagree": 0}, "mean_difference": 0.04, "mean_absolute_difference_as_percent_of_the_mean_size": 33.3, "mean_absolute_difference_in_changes_between_members_as_percent_of_their_mean_size": 50.0}}}, {"quantity": "the acceptor level, at which it turns negative, in eV above the valence-band top", "methods_and_checks": ["Each member is one guest atom in a supercell at one k-point, corrected for the cell's size, and usually by a larger cell in r²SCAN, which in narrow gaps has four. With VASP its structures were searched for in PBEsol and relaxed in r²SCAN, with rVV10 where that is named. The hybrids HSE06 and DD-RSH-CAM, in our DFT code, start mainly from those and from each other's, and r²SCAN's levels are set against HSE06's band edges, so the three aren't independent. Spin–orbit coupling is left out. Where an element has several sites, members may be on different ones. A value that isn't settled is left out, and the members' own records have further doubts. On 104 measured levels r²SCAN was 14% of the gap off on average, which passed our mark. It missed on 3d metals on a site and in Ge. On 105 measured levels HSE06 was 13% of the gap off on average, which passed our mark. It missed on 3d metals on a site, on interstitials and in Ge. On 98 measured levels DD-RSH-CAM was 16% of the gap off on average, which passed our mark. It missed on 3d metals on a site, on interstitials, in Ge, on single acceptors, on interstitial hydrogen and on 3d metals. The tests of the method as it's run here weren't blind: the calculation, and our rules for which values count, were refined after results on those cases had been seen, though nothing was fitted to them. In earlier blind tests against measurement, all three passed our mark on hydrogen and missed it on single donors, and r²SCAN passed it on 3d metals and missed it on single acceptors. A level in the gap is never negative, so the tally of signs says nothing here."], "members": [{"member": "ZnO (P6_3mc)", "note": "None is counted, though there may be one, in each method."}, {"member": "ZnInGaO4 (R3m)", "note": "None is counted, though there may be one, in each method."}, {"member": "ZnTe (F-43m)", "note": "It is (+1/−1) in each method.", "r²SCAN+rVV10": 2.04, "HSE06": 2.12, "DD-RSH-CAM": 2.34}, {"member": "ZnSe (F-43m)", "note": "None was found in each method."}, {"member": "MgZn7Se8 (F-43m)", "note": "None was found in each method."}, {"member": "Zn2SnO4 (P4_122)", "note": "None is counted, though there may be one, in each method."}, {"member": "MgZn3Se4 (P-43m)", "note": "None was found in each method."}, {"member": "Zn4SeS3 (P-43m)", "note": "It is (+1/−1) in r²SCAN. None was found in HSE06.", "r²SCAN": 2.96, "DD-RSH-CAM": 3.48}, {"member": "MgZnSe2 (P-4m2)", "note": "It is (+1/−1) in DD-RSH-CAM. None was found in r²SCAN+rVV10 and HSE06.", "DD-RSH-CAM": 3.58}, {"member": "MgZnO2 (Pmc2_1)", "note": "None is counted, though there may be one, in each method."}, {"member": "ZnS (F-43m)", "note": "A spread carrier makes it less sure in DD-RSH-CAM. None was found in r²SCAN and HSE06.", "DD-RSH-CAM": 4.04}]}, {"quantity": "formation energy from the elements at 0 K, with the Fermi level in mid-gap, in eV", "methods_and_checks": ["The guest comes from its element at 0 K, and any atom that it replaces returns to its own, so no compound limits their chemical potentials. The Fermi level is in the middle of HSE06's gap, and each method has its own lowest charge there. The elements have r²SCAN's structures and magnetic orders in each method, but for weak moments and moves worth under 0.05 eV, and any change that r²SCAN found in a larger supercell is added in each. Unless it's noted otherwise, the r²SCAN and rev-vdW-DF2 values are VASP's, shifted by our DFT code's difference from it on single points in r²SCAN. The HSE06 value comes from the same code and supercells as its levels, with no dispersion forces. The rev-vdW-DF2 value comes from single points in VASP on r²SCAN's structures and spins, at each charge within 0.5 eV of the lowest in r²SCAN. HSE06's and rev-vdW-DF2's formation energies haven't been checked against measurements."], "members": [{"member": "ZnO (P6_3mc)", "note": "HSE06's value rests on elemental Y, and a hybrid is poorly suited to a metal with partly filled d bands.", "r²SCAN": -4.96, "HSE06": -4.86, "rev-vdW-DF2": -4.79}, {"member": "ZnInGaO4 (R3m)", "note": "HSE06's value rests on elemental Y, and a hybrid is poorly suited to a metal with partly filled d bands.", "r²SCAN": -5.5, "HSE06": -5.46, "rev-vdW-DF2": -5.29}, {"member": "ZnTe (F-43m)", "note": "HSE06's value rests on elemental Y, and a hybrid is poorly suited to a metal with partly filled d bands.", "r²SCAN+rVV10": -0.9, "HSE06": -0.67, "rev-vdW-DF2": -0.55}, {"member": "ZnSe (F-43m)", "note": "HSE06's value rests on elemental Y, and a hybrid is poorly suited to a metal with partly filled d bands.", "r²SCAN": -1.86, "HSE06": -1.72, "rev-vdW-DF2": -1.56}, {"member": "MgZn7Se8 (F-43m)", "note": "HSE06's value rests on elemental Y, and a hybrid is poorly suited to a metal with partly filled d bands.", "r²SCAN": -2.05, "HSE06": -1.91, "rev-vdW-DF2": -1.69}, {"member": "Zn2SnO4 (P4_122)", "note": "HSE06's value rests on elemental Y, and a hybrid is poorly suited to a metal with partly filled d bands.", "r²SCAN": -5.55, "HSE06": -5.48, "rev-vdW-DF2": -5.26}, {"member": "MgZn3Se4 (P-43m)", "note": "HSE06's value rests on elemental Y, and a hybrid is poorly suited to a metal with partly filled d bands.", "r²SCAN": -2.09, "HSE06": -1.96, "rev-vdW-DF2": -1.77}, {"member": "Zn4SeS3 (P-43m)", "note": "HSE06's value rests on elemental Y, and a hybrid is poorly suited to a metal with partly filled d bands.", "r²SCAN": -1.91, "HSE06": -1.78, "rev-vdW-DF2": -1.64}, {"member": "MgZnSe2 (P-4m2)", "note": "HSE06's value rests on elemental Y, and a hybrid is poorly suited to a metal with partly filled d bands.", "r²SCAN+rVV10": -2.22, "HSE06": -2.02, "rev-vdW-DF2": -1.85}, {"member": "MgZnO2 (Pmc2_1)", "note": "HSE06's value rests on elemental Y, and a hybrid is poorly suited to a metal with partly filled d bands.", "r²SCAN": -4.67, "HSE06": -4.6, "rev-vdW-DF2": -4.51}, {"member": "ZnS (F-43m)", "note": "HSE06's value rests on elemental Y, and a hybrid is poorly suited to a metal with partly filled d bands.", "r²SCAN": -1.85, "HSE06": -1.73, "rev-vdW-DF2": -1.6}], "agreement": {"margin": 0.1, "all methods": {"on_each_member's_sign": {"agree": 11, "disagree": 0}, "on_each_pair's_order": {"agree": 47, "disagree": 0, "too_close_to_tell": 8}}, "rev-vdW-DF2 against HSE06": {"on_each_member's_sign": {"agree": 11, "disagree": 0}, "on_each_pair's_order": {"agree": 47, "disagree": 0, "too_close_to_tell": 8}, "mean_difference": 0.153, "mean_absolute_difference_as_percent_of_the_mean_size": 5.2, "mean_absolute_difference_in_changes_between_members_as_percent_of_their_mean_size": 2.9}, "r²SCAN against HSE06": {"on_each_member's_sign": {"agree": 9, "disagree": 0}, "on_each_pair's_order": {"agree": 31, "disagree": 0, "too_close_to_tell": 5}, "mean_difference": -0.104, "mean_absolute_difference_as_percent_of_the_mean_size": 3.2, "mean_absolute_difference_in_changes_between_members_as_percent_of_their_mean_size": 2.2}, "r²SCAN+rVV10 against HSE06": {"on_each_member's_sign": {"agree": 2, "disagree": 0}, "on_each_pair's_order": {"agree": 1, "disagree": 0}, "mean_difference": -0.215, "mean_absolute_difference_as_percent_of_the_mean_size": 16.0, "mean_absolute_difference_in_changes_between_members_as_percent_of_their_mean_size": 2.2}}}]}